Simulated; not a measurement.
{"formula": "Ca3Pd4Ge2", "space_group": "C2/m", "property": "orbital make-up of the electronic states", "method": {"name": "r²SCAN, with Löwdin's projections of the states", "program": "our DFT code", "known_error": "In our tests on 61 crystals, our DFT code and VASP agreed within 0.05 eV on a centre and 1 point on a share nine times in ten, but another choice of orbitals often changes a share by 10 to 60% of itself, and typically moves a centre by 0.1 eV, or by 0.3 for an early metal's d and 0.7 for a metal's p."}, "notes": ["Our DFT code projects the states on free atoms' orbitals, made orthogonal by Löwdin's method, and our own script averages over energy, so counts and shares are approximate.", "A shell's centre is the mean energy of the middle 80% of its filled states, over all its element's atoms, and its marks are the means around their 10% and 90% points. Its count includes its share of the bonds, so a formally empty shell has one too.", "Energies are from the Fermi level, and states are counted down to −12 eV, or −17 for Ge 4s and Ge 4p. A shell may have gaps between its marks, so its centre is a mean and needn't be a level. Weight in a distant band can pull a mark far out, and the centre too.", "Densities of states are of both spins, and are converged to about 5%, except beside narrow peaks and in dips. Those at the Fermi level are averaged over about 0.1 eV, so beside a steep edge they take in its tail.", "The rest of the states lies in shells that aren't named, such as most elements' outer s, or in no orbital, as between the atoms. Most metals' empty p shells aren't projected on, so their neighbours' counts and shares take in part of that weight.", "The empty d shell of Ca is projected on for the shares, and not for the counts.", "The d shell of Ca is wide enough to take in part of the neighbours' states, so its weight at the Fermi level can be too high."], "values": {"filled_shells": {"Pd 4d": {"electrons_per_atom": 9.5, "centre_eV": -3.26, "lower_mark_eV": -4.8, "upper_mark_eV": -2.0}, "Ge 4s": {"electrons_per_atom": 1.6, "centre_eV": -8.76, "lower_mark_eV": -9.9, "upper_mark_eV": -2.3}, "Ge 4p": {"electrons_per_atom": 3.3, "centre_eV": -2.96, "lower_mark_eV": -5.3, "upper_mark_eV": -0.4}}, "states_at_the_fermi_level_per_eV_per_atom": 0.37, "mean_states_per_eV_per_atom_in_ranges_from_the_fermi_level": {"−1.5 to 0 eV": 0.42, "−0.3 to 0 eV": 0.43, "0 to 0.3 eV": 0.45, "0 to 1.5 eV": 0.45}, "shares_at_the_fermi_level_percent": {"Ge 4p": 35, "Pd 4d": 26, "Ca 3d": 19, "Ge 4s": 3, "the rest": 17}, "states_at_the_fermi_level_per_eV_per_atom_of_its_element": {"Ca 3d": 0.21, "Pd 4d": 0.22, "Ge 4s": 0.042, "Ge 4p": 0.59}}, "structure": {"cell": {"a": 10.334, "b": 4.33, "c": 8.522, "beta": 100.77}, "sites": [["Ca", "2a", 0, 0, 0], ["Ca", "4i", 0.3811, 0, 0.6143], ["Pd", "4i", 0.0947, 0, 0.6377], ["Pd", "4i", 0.277, 0, 0.9156], ["Ge", "4i", 0.314, 0, 0.2207]], "relaxed_in": "r²SCAN", "starting_structure": "a calculated one from the Alexandria database"}, "ground_state": {"method": "r²SCAN", "program": "our DFT code", "energy_above_hull_meV_per_atom": 70, "magnetic_order": "none"}, "notes_on_the_results": {"notes": ["Within 1.5 eV of the Fermi level the density of states, per eV and atom and averaged over about 0.1 eV, is highest (0.68) at +1.30 eV. Within 1.5 eV of the Fermi level it is lowest (0.29) at +0.65 eV."]}, "run_times": {"this_property": ["Our DFT code, r²SCAN single point with density of states, 2 runs (9 atoms, 405 k-points, 2,312-point k-mesh for the density of states): 48 to 56 s each on 16 vCPUs (AMD EPYC).", "Of these, the runs added for the analysis of the shells (methods run: r²SCAN) used 13 vCPU-minutes.", "Of these, the runs added for the analysis of the Fermi level (methods run: r²SCAN) used 15 vCPU-minutes.", "A calculation may also rest on runs that weren't added for it."]}}